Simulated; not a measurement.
{"formula": "C10H16Cl2Si2", "space_group": "P2_1/c", "property": "refractive index and optical absorption", "method": {"name": "r²SCAN+rVV10 by independent particles, moved to HSE06's gap, without excitons, local fields, phonons or spin–orbit coupling", "program": "dft", "known_error": "In our tests on three crystals of molecules or rare-gas atoms the refractive index was 6 to 9% too high, partly because their relaxed cells are denser than the measured ones."}, "notes": ["The onsets rest on HSE06's gap, which is too narrow in such crystals, and leave out excitons, which lower a real edge and so take back much of that error, or reverse it. In our two tests, that gap lay 0.3 and 0.4 eV above the measured edge of absorption.", "The remaining notes are on the crystal's structure and ground state.", "In a crystal of molecules, the gap in r²SCAN+rVV10 was typically 35 to 45% narrower than by G₀W₀ in our tests."], "structure": {"cell": {"a": 6.351, "b": 10.115, "c": 11.491, "beta": 117.14}, "sites": [["Si", "4e", 0.1023, 0.2176, 0.2316], ["C", "4e", 0.0415, 0.0949, 0.0988], ["C", "4e", 0.1642, 0.7542, 0.248], ["C", "4e", 0.1852, 0.5436, 0.4774], ["C", "4e", 0.2257, 0.0494, 0.0743], ["C", "4e", 0.3543, 0.1637, 0.3869], ["H", "4e", 0.1216, 0.6749, 0.6688], ["H", "4e", 0.2249, 0.6633, 0.2214], ["H", "4e", 0.3085, 0.7047, 0.8361], ["H", "4e", 0.3324, 0.5771, 0.4615], ["H", "4e", 0.3123, 0.0684, 0.4163], ["H", "4e", 0.4042, 0.086, 0.1329], ["H", "4e", 0.3819, 0.235, 0.4639], ["H", "4e", 0.5186, 0.1537, 0.3791], ["Cl", "4e", 0.2029, 0.1079, 0.6718]], "relaxed_in": "r²SCAN+rVV10", "starting_structure": "a measured one from the Crystallography Open Database"}, "values": {"refractive_index_at_long_wavelengths": 1.68, "electronic_permittivity": 2.82, "refractive_index_at_589_nm": 1.71, "refractive_index_at_589_nm_by_polarisation": {"nearly perpendicular to the ab plane": 1.69, "along b": 1.71, "at 6° from a": 1.73}, "birefringence_at_long_wavelengths": 0.04, "birefringence_at_589_nm": 0.043, "abbe_number": 32, "onset_of_direct_absorption_at_1_per_μm_eV": 5.31, "onset_above_band_gap_eV": 0.01, "onset_of_direct_absorption_at_10_per_μm_eV": 5.36, "direct_absorption_at_589_nm_per_μm": 0, "efficiency_of_an_ideal_solar_cell_0.5_μm_thick_by_direct_absorption_percent": 0.0}, "ground_state": {"method": "r²SCAN+rVV10", "program": "dft", "energy_above_hull_meV_per_atom": 70, "magnetic_order": "none"}, "notes_on_the_results": {"notes": ["Every transition is moved up by 0.77 eV, which makes the least direct gap 5.31 eV, as in HSE06. That is also its band gap, to within 0.02 eV.", "The transition across r²SCAN+rVV10's least direct gap, at Γ, is weak: its Kane energy 2|p|²/m is 0.80 eV, as a mean over polarisations. The first transition at that point whose mean Kane energy is 1 eV or more lies 0.19 eV higher. But absorption is strong just above that gap, so the transition across the least direct gap doesn't describe the edge.", "The polarisations' onsets lie close together: their spread, from where one reaches 1 per μm to where all do, is 0.06 eV.", "Up to 12 eV, the mean ε₂, smoothed by 0.1 eV, has peaks of 5.4 at 5.5 eV, 4.2 at 6.1 eV and 0.83 at 7.8 eV."]}, "run_times": {"this_property": ["HSE06 single point with band energies (60 atoms, 12 k-points, bands at 7 k-points): 20 s on 32 vCPUs (AMD EPYC).", "r²SCAN+rVV10 single point with independent-particle optics (60 atoms, 36 k-points, 231 bands, k·p interpolation between the k-points): 27 s on 16 vCPUs (AMD EPYC).", "r²SCAN+rVV10 single point with independent-particle optics (60 atoms, 36 k-points, 1 k-point for the optics, 101 empty bands): 23 s on 16 vCPUs (AMD EPYC).", "Together these used 24 vCPU-minutes."]}}